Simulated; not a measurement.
{"material": "ScNi₂Ga on GaN(0001)", "family": "contacts to nitride semiconductors", "design": {"semiconductor": "GaN", "face": "(0001)", "contact": "ScNi2Ga"}, "name": "ScNi₂Ga on GaN(0001)", "semiconductor": "GaN", "semiconductor_face": "(0001)", "contact": "ScNi2Ga", "contact_structure": "relaxed from COD 1523490", "contact_space_group": "Fm-3m", "spin": "none, so any magnetic order is left out", "terminating_element": null, "segregated_element": null, "method": "Periodic cells of alternating semiconductor and contact, each with two interfaces and its own orientation of the contact, which takes the strain. The learned potential PET-MAD chose each cell's endings and arrangement. Our DFT code then relaxed all but the semiconductor's middle in r²SCAN (PAW, 480 eV). A barrier joins r²SCAN's Fermi level to the bulk's HSE06 band edges through the electrostatic potential in that middle, with spin–orbit coupling in the valence edge. It is the named face's, and the interface energy is the mean of that face's and the opposite one's. The interface energy is against the bulk semiconductor and the strained contact, whose strain energy is the learned potential's, at the chemical potentials given, which are in the middle of any range that is left free, and against the pure element for any added atoms. That with no reservoir has each cell at the potentials that favour it least, of those that the two crystals allow. A relaxation has settled once its forces are under 0.12 eV/Å and the next step promises under 0.03 eV, or once they are under 0.35 eV/Å and two steps have gained under 0.03 eV.", "check_against_measurements": {"summary": "This method failed its comparison with measurements on such contacts. Against published electron barriers of 13 contacts on GaN and AlN, it was 1.16 eV off (root mean square), though studies of n-type and p-type layers differ by more than that among themselves. Within one study, the difference between two contacts was 1.00 eV off, which is worse than the 0.42 eV of predicting none. AlGaN₂, BN, most compounds and interface energies are unchecked. That comparison came before the search was made to favour stoichiometric faces, and a rerun of most of its cases was still worse than predicting none. The calculated gaps of GaN and AlN are 3.15 and 5.61 eV, against a measured 3.43 (Liu et al., MRS Proceedings) and 6.02 (Physical Review B 82, 075208, 2010). So these values are this method's, and aren't known to be a real contact's.", "properties": {}}, "notes": ["on this polar face the barrier is rough, as the potential's slope in the semiconductor's middle is followed in a straight line to the face", "every interface is clean and at 0 K; the search lets the outer 3 to 4 Å of each crystal mix, which for a reactive metal can take up most or all of the contact, as that may be only 11 Å thick", "the search is short and can miss the lowest arrangement, and the barriers have no image lowering or band bending", "the k-mesh is shifted to leave out the zone's centre, so states at a band's very edge aren't sampled; a negative barrier means that the Fermi level lies in the band, and its size is rough", "VASP supplied the band edges' small steps from the k-mesh to the true extrema, and the spin–orbit shift", "in choosing the cells, any more or less N than a stoichiometric face has was priced at whichever end of the semiconductor's range of chemical potentials favours it least", "the search could add or remove outer atoms, so the element that meets the contact needn't be the one that usually ends this face"], "caution": "Some of these results are doubtful; see the notes after them.", "electron_barrier_eV": 0.71, "hole_barrier_eV": 2.44, "hse06_band_gap_eV": 3.15, "interface_energy_J_per_m2": 1.11, "interface_energy_with_no_reservoir_J_per_m2": 2.48, "values_are": "means over the cells", "cells_without_a_result": 0, "barrier_standard_error_eV": 0.27, "barrier_standard_error_is": "from the 0.27 eV by which such a contact's cells usually scatter", "chemical_potentials_against_the_elements_eV": {"Ga": -0.65, "N": -0.65, "Sc": -0.82, "Ni": -0.41}, "cells": [{"contact_face": "(111)", "contact_strains_percent": [-0.4, -0.4], "area_angstrom2": 61.6, "formula": "Ga77N63Ni31Sc22", "electron_barrier_eV": 0.71, "hole_barrier_eV": 2.44, "interface_energy_J_per_m2": 1.11, "rough_electron_barrier_at_the_opposite_face_eV": -0.15, "depth_of_the_deepest_atom_whose_bonding_differs_from_the_bulks_angstrom": 5.5, "k_mesh": [4, 4, 1], "largest_force_eV_per_angstrom": 0.029, "relaxation_settled": true, "thickest_mixed_layer_angstrom": 3.1, "contact_atoms": 69, "contact_atoms_over_3.6_angstrom_from_the_semiconductors": 47, "structure_from_the_learned_potential": {"lattice_angstrom": [[-1.594, 8.284, 0.0], [-6.377, -5.523, 0.0], [-1.668, 0.815, 40.306]], "species": ["Ni", "Ga", "Ga", "Ga", "Ga", "Ni", "Ni", "Ni", "Ni", "Ni", "Ni", "Ni", "Sc", "Sc", "Sc", "Sc", "Sc", "N", "N", "N", "N", "N", "N", "N", "Ga", "Ga", "Ga", "Ga", "Ga", "Ga", "Ga", "N", "N", "N", "N", "N", "N", "N", "Ga", "Ga", "Ga", "Ga", "Ga", "Ga", "Ga", "N", "N", "N", "N", "N", "N", "N", "Ga", "Ga", "Ga", "Ga", "Ga", "Ga", "Ga", "N", "N", "N", "N", "N", "N", "N", "Ga", "Ga", "Ga", "Ga", "Ga", "Ga", "Ga", "N", "N", "N", "N", "N", "N", "N", "Ga", "Ga", "Ga", "Ga", "Ga", "Ga", "Ga", "N", "N", "N", "N", "N", "N", "N", "Ga", "Ga", "Ga", "Ga", "Ga", "Ga", "Ga", "N", "N", "N", "N", "N", "N", "N", "Ga", "Ga", "Ga", "Ga", "Ga", "Ga", "Ga", "Ga", "Ga", "Ga", "N", "N", "Ga", "N", "N", "N", "N", "Ga", "N", "Ga", "Ga", "Ga", "N", "Ga", "Ga", "N", "N", "Sc", "N", "N", "N", "Sc", "Ga", "N", "Sc", "Sc", "Sc", "Ga", "Ni", "Ni", "Ni", "Ga", "Ga", "Ni", "Ga", "Ga", "Ni", "Ni", "Ni", "Sc", "Sc", "Sc", "Sc", "Ni", "Ni", "Ni", "Ni", "Ga", "Ga", "Ga", "Ga", "Ni", "Ni", "Ni", "Ni", "Sc", "Sc", "Sc", "Sc", "Ni", "Ni", "Ni", "Ni", "Ga", "Ga", "Ga", "Ga", "Ni", "Ni", "Ni", "Ni", "Sc", "Sc", "Sc", "Sc"], "cartesian_positions_angstrom": [[-1.56, -0.915, -15.635], [-6.344, -1.855, -15.06], [-3.941, 5.126, -14.753], [-7.195, 2.277, -14.765], [-3.104, 0.886, -14.759], [-5.607, 0.421, -14.458], [-4.742, -3.622, -14.443], [-2.302, 3.188, -14.432], [-4.752, 2.757, -14.02], [-3.983, -1.363, -13.917], [-0.734, 1.384, -13.942], [-1.568, 5.493, -13.914], [-1.555, -0.918, -12.831], [-6.371, -1.842, -12.372], [-4.604, 0.784, -12.249], [-3.148, 3.896, -12.24], [-6.559, 3.606, -12.245], [-4.778, 2.762, -10.868], [-6.234, -0.053, -10.81], [-4.89, -2.854, -10.809], [-1.612, 2.907, -10.807], [-1.593, 8.245, -10.779], [-3.151, 0.017, -10.771], [-3.212, 5.544, -10.77], [-6.392, 1.771, -10.042], [-3.113, 1.859, -10.038], [-4.826, 4.655, -10.038], [-6.49, -3.708, -10.022], [-4.697, -1.011, -10.019], [-1.591, -0.92, -10.012], [-1.548, 4.719, -10.018], [-6.365, 1.832, -8.13], [-4.793, 4.602, -8.128], [-3.18, 1.855, -8.128], [-6.404, -3.685, -8.11], [-4.76, -0.943, -8.108], [-1.579, 4.632, -8.107], [-1.59, -0.919, -8.102], [-4.78, 2.763, -7.458], [-7.966, 2.756, -7.443], [-3.18, 0.007, -7.443], [-3.192, 5.526, -7.443], [-1.597, 2.783, -7.438], [-4.794, -2.775, -7.438], [-6.352, -0.003, -7.437], [-4.785, -2.766, -5.517], [-6.369, 0.0, -5.516], [-3.186, 0.005, -5.519], [-4.781, 2.762, -5.53], [0.005, -0.002, -5.519], [-1.595, 2.767, -5.517], [-3.191, 5.521, -5.519], [-6.379, -3.683, -4.855], [-1.592, 4.607, -4.855], [-4.777, -0.922, -4.855], [-6.372, 1.842, -4.856], [-1.592, -0.919, -4.857], [-3.188, 1.844, -4.856], [-4.782, 4.6, -4.856], [-6.377, -3.682, -2.917], [-1.594, 4.602, -2.917], [-4.783, -0.92, -2.917], [-6.377, 1.841, -2.917], [-1.594, -0.92, -2.917], [-3.188, 1.841, -2.917], [-4.783, 4.602, -2.917], [-4.783, -2.761, -2.277], [-6.377, 0.0, -2.277], [-3.188, 0.0, -2.277], [-4.783, 2.761, -2.277], [0.0, 0.0, -2.277], [-1.594, 2.761, -2.277], [-3.188, 5.522, -2.277], [-4.783, -2.761, -0.32], [-6.377, 0.0, -0.32], [-3.188, 0.0, -0.32], [-4.783, 2.761, -0.32], [0.0, 0.0, -0.32], [-1.594, 2.761, -0.32], [-3.188, 5.522, -0.32], [-6.377, -3.682, 0.32], [-1.594, 4.602, 0.32], [-4.783, -0.92, 0.32], [-6.377, 1.841, 0.32], [-1.594, -0.92, 0.32], [-3.188, 1.841, 0.32], [-4.783, 4.602, 0.32], [-6.377, -3.682, 2.277], [-1.594, 4.602, 2.277], [-4.783, -0.92, 2.277], [-6.377, 1.841, 2.277], [-1.594, -0.92, 2.277], [-3.188, 1.841, 2.277], [-4.783, 4.602, 2.277], [-4.783, -2.761, 2.917], [-6.377, 0.0, 2.917], [-3.188, 0.0, 2.917], [-4.783, 2.761, 2.917], [0.0, 0.0, 2.917], [-1.594, 2.761, 2.917], [-3.188, 5.522, 2.917], [-4.805, -2.77, 4.943], [-6.351, 0.014, 4.807], [-3.201, -0.053, 4.964], [-4.722, 2.788, 4.861], [0.021, 0.004, 4.808], [-1.664, 2.769, 5.012], [-3.233, 5.54, 4.928], [-6.432, -3.694, 5.175], [-1.589, 4.715, 5.578], [-4.842, -0.914, 5.589], [-6.355, 1.849, 5.504], [-1.528, -0.902, 5.641], [-3.264, 1.757, 5.646], [-4.794, 4.58, 5.582], [-7.167, -0.274, 7.803], [-5.312, -3.012, 7.949], [-0.662, -0.441, 7.936], [-5.296, -1.142, 7.593], [-3.687, 1.543, 7.693], [-5.559, 2.329, 7.72], [-5.244, 4.367, 7.643], [-2.201, 4.284, 8.741], [-6.805, -3.994, 8.523], [-6.977, 1.448, 8.817], [-2.233, 2.354, 8.624], [-2.248, -1.151, 8.841], [-3.889, 5.204, 8.738], [-3.955, -0.208, 8.652], [-2.19, 4.142, 10.662], [-2.347, 2.25, 10.628], [-7.006, 1.332, 10.71], [-2.412, -1.103, 10.757], [-4.192, -0.338, 10.714], [-3.906, 5.192, 10.94], [-6.883, -4.137, 10.778], [-5.716, 2.432, 11.651], [-2.31, 7.734, 11.641], [-7.314, -0.365, 11.651], [-3.925, 1.476, 11.721], [-5.161, 4.317, 12.083], [-5.503, -3.362, 12.172], [-5.516, -1.248, 12.23], [-2.625, 5.849, 12.75], [-7.11, 2.916, 13.162], [-2.26, 2.159, 13.839], [-3.954, 3.937, 14.212], [-6.268, -3.02, 14.157], [-3.19, -0.124, 14.176], [-3.92, -2.479, 14.819], [-4.743, 1.72, 15.059], [-5.544, -0.619, 14.85], [-7.946, -1.15, 15.108], [-0.902, 0.41, 15.34], [-3.148, 6.344, 15.162], [-6.365, 3.584, 15.698], [-2.478, 2.215, 16.235], [-7.169, 1.171, 16.496], [-4.019, 4.169, 16.768], [-6.279, -2.747, 16.72], [-3.341, -0.231, 16.712], [-4.005, -2.422, 17.9], [-0.86, 0.412, 17.761], [-4.823, 1.783, 17.694], [-1.635, 4.473, 17.743], [-6.432, 3.566, 18.464], [-3.211, 6.376, 18.552], [-5.608, -0.553, 18.598], [-2.437, 2.18, 18.632], [-7.209, 1.273, 19.056], [-4.028, 4.052, 19.363], [-6.404, -2.869, 19.348], [-3.229, -0.122, 19.383], [-1.619, 4.54, 20.256], [-4.876, 1.751, 20.28], [-0.783, 0.328, 20.305], [-4.026, -2.427, 20.359], [-6.409, 3.581, 21.426], [-3.23, 6.332, 21.313], [-5.612, -0.568, 21.296], [-2.431, 2.197, 21.197], [-7.208, 1.274, 22.025], [-4.013, 4.022, 22.024], [-6.428, -2.868, 22.017], [-3.222, -0.092, 22.049], [-1.629, 4.5, 22.754], [-4.789, 1.712, 22.846], [-0.867, 0.323, 22.86], [-4.024, -2.35, 22.907], [-2.387, 2.234, 23.844], [-5.677, -0.547, 23.878], [-3.209, 6.276, 23.88], [-6.412, 3.582, 23.909]]}, "structure_relaxed_in_r2scan": {"lattice_angstrom": [[-1.594, 8.284, 0.0], [-6.377, -5.523, 0.0], [-1.664, 0.793, 40.335]], "species": ["Ni", "Ga", "Ga", "Ga", "Ga", "Ni", "Ni", "Ni", "Ni", "Ni", "Ni", "Ni", "Sc", "Sc", "Sc", "Sc", "Sc", "N", "N", "N", "N", "N", "N", "N", "Ga", "Ga", "Ga", "Ga", "Ga", "Ga", "Ga", "N", "N", "N", "N", "N", "N", "N", "Ga", "Ga", "Ga", "Ga", "Ga", "Ga", "Ga", "N", "N", "N", "N", "N", "N", "N", "Ga", "Ga", "Ga", "Ga", "Ga", "Ga", "Ga", "N", "N", "N", "N", "N", "N", "N", "Ga", "Ga", "Ga", "Ga", "Ga", "Ga", "Ga", "N", "N", "N", "N", "N", "N", "N", "Ga", "Ga", "Ga", "Ga", "Ga", "Ga", "Ga", "N", "N", "N", "N", "N", "N", "N", "Ga", "Ga", "Ga", "Ga", "Ga", "Ga", "Ga", "N", "N", "N", "N", "N", "N", "N", "Ga", "Ga", "Ga", "Ga", "Ga", "Ga", "Ga", "Ga", "Ga", "Ga", "N", "N", "Ga", "N", "N", "N", "N", "Ga", "N", "Ga", "Ga", "Ga", "N", "Ga", "Ga", "N", "N", "Sc", "N", "N", "N", "Sc", "Ga", "N", "Sc", "Sc", "Sc", "Ga", "Ni", "Ni", "Ni", "Ga", "Ga", "Ni", "Ga", "Ga", "Ni", "Ni", "Ni", "Sc", "Sc", "Sc", "Sc", "Ni", "Ni", "Ni", "Ni", "Ga", "Ga", "Ga", "Ga", "Ni", "Ni", "Ni", "Ni", "Sc", "Sc", "Sc", "Sc", "Ni", "Ni", "Ni", "Ni", "Ga", "Ga", "Ga", "Ga", "Ni", "Ni", "Ni", "Ni", "Sc", "Sc", "Sc", "Sc"], "cartesian_positions_angstrom": [[-1.572, -0.91, -15.625], [-6.361, -1.86, -15.114], [-3.951, 5.14, -14.745], [-7.206, 2.279, -14.77], [-3.104, 0.898, -14.77], [-5.63, 0.41, -14.536], [-4.745, -3.595, -14.505], [-2.301, 3.184, -14.503], [-4.758, 2.75, -13.954], [-3.958, -1.321, -13.911], [-0.731, 1.363, -13.949], [-1.604, 5.51, -13.902], [-1.559, -0.916, -12.842], [-6.384, -1.855, -12.463], [-4.646, 0.744, -12.315], [-3.113, 3.892, -12.304], [-6.575, 3.649, -12.305], [-4.784, 2.763, -10.821], [-6.243, -0.053, -10.773], [-4.893, -2.852, -10.769], [-1.614, 2.902, -10.774], [-1.596, 8.253, -10.756], [-3.164, 0.015, -10.75], [-3.211, 5.538, -10.744], [-6.388, 1.784, -10.062], [-3.136, 1.859, -10.062], [-4.824, 4.641, -10.056], [-6.492, -3.704, -10.036], [-4.707, -1.011, -10.036], [-1.596, -0.92, -10.026], [-1.551, 4.712, -10.034], [-6.371, 1.831, -8.113], [-4.793, 4.601, -8.109], [-3.183, 1.851, -8.113], [-6.405, -3.688, -8.09], [-4.764, -0.942, -8.089], [-1.584, 4.628, -8.089], [-1.594, -0.92, -8.088], [-4.782, 2.76, -7.474], [-7.968, 2.754, -7.458], [-3.183, 0.006, -7.458], [-3.194, 5.524, -7.457], [-1.601, 2.78, -7.453], [-4.796, -2.777, -7.452], [-6.356, -0.004, -7.453], [-4.786, -2.767, -5.506], [-6.37, -0.0, -5.507], [-3.187, 0.004, -5.509], [-4.783, 2.761, -5.52], [0.003, -0.003, -5.509], [-1.597, 2.766, -5.507], [-3.192, 5.522, -5.509], [-6.381, -3.684, -4.865], [-1.594, 4.606, -4.865], [-4.779, -0.923, -4.865], [-6.373, 1.841, -4.866], [-1.594, -0.92, -4.867], [-3.19, 1.844, -4.866], [-4.784, 4.599, -4.866], [-6.377, -3.682, -2.917], [-1.594, 4.602, -2.917], [-4.783, -0.92, -2.917], [-6.377, 1.841, -2.917], [-1.594, -0.92, -2.917], [-3.188, 1.841, -2.917], [-4.783, 4.602, -2.917], [-4.783, -2.761, -2.277], [-6.377, 0.0, -2.277], [-3.188, 0.0, -2.277], [-4.783, 2.761, -2.277], [0.0, 0.0, -2.277], [-1.594, 2.761, -2.277], [-3.188, 5.522, -2.277], [-4.783, -2.761, -0.32], [-6.377, 0.0, -0.32], [-3.188, 0.0, -0.32], [-4.783, 2.761, -0.32], [0.0, 0.0, -0.32], [-1.594, 2.761, -0.32], [-3.188, 5.522, -0.32], [-6.377, -3.682, 0.32], [-1.594, 4.602, 0.32], [-4.783, -0.92, 0.32], [-6.377, 1.841, 0.32], [-1.594, -0.92, 0.32], [-3.188, 1.841, 0.32], [-4.783, 4.602, 0.32], [-6.377, -3.682, 2.277], [-1.594, 4.602, 2.277], [-4.783, -0.92, 2.277], [-6.377, 1.841, 2.277], [-1.594, -0.92, 2.277], [-3.188, 1.841, 2.277], [-4.783, 4.602, 2.277], [-4.783, -2.761, 2.917], [-6.377, 0.0, 2.917], [-3.188, 0.0, 2.917], [-4.783, 2.761, 2.917], [0.0, 0.0, 2.917], [-1.594, 2.761, 2.917], [-3.188, 5.522, 2.917], [-4.801, -2.773, 4.93], [-6.342, 0.019, 4.79], [-3.202, -0.052, 4.936], [-4.717, 2.789, 4.836], [0.031, 0.005, 4.794], [-1.66, 2.759, 4.965], [-3.231, 5.542, 4.898], [-6.434, -3.701, 5.213], [-1.584, 4.709, 5.589], [-4.848, -0.914, 5.591], [-6.346, 1.853, 5.517], [-1.526, -0.902, 5.64], [-3.27, 1.754, 5.641], [-4.782, 4.573, 5.586], [-7.169, -0.318, 7.8], [-5.274, -3.016, 7.931], [-0.664, -0.462, 7.918], [-5.274, -1.148, 7.578], [-3.675, 1.535, 7.67], [-5.543, 2.325, 7.719], [-5.204, 4.364, 7.628], [-2.172, 4.266, 8.777], [-6.782, -4.007, 8.441], [-6.984, 1.428, 8.77], [-2.213, 2.344, 8.61], [-2.224, -1.159, 8.849], [-3.861, 5.187, 8.776], [-3.926, -0.224, 8.644], [-2.165, 4.085, 10.686], [-2.316, 2.188, 10.597], [-7.028, 1.302, 10.676], [-2.404, -1.116, 10.768], [-4.188, -0.362, 10.691], [-3.901, 5.159, 10.906], [-6.84, -4.18, 10.754], [-5.716, 2.397, 11.584], [-2.285, 7.701, 11.605], [-7.289, -0.388, 11.629], [-3.918, 1.454, 11.7], [-5.14, 4.266, 12.069], [-5.491, -3.396, 12.156], [-5.499, -1.272, 12.217], [-2.624, 5.802, 12.75], [-7.11, 2.864, 13.142], [-2.26, 2.164, 13.809], [-3.951, 3.896, 14.181], [-6.255, -3.044, 14.105], [-3.166, -0.115, 14.174], [-3.901, -2.456, 14.796], [-4.721, 1.707, 15.041], [-5.535, -0.615, 14.833], [-7.953, -1.168, 15.096], [-0.919, 0.451, 15.297], [-3.139, 6.376, 15.13], [-6.338, 3.569, 15.565], [-2.513, 2.25, 16.211], [-7.184, 1.195, 16.408], [-4.054, 4.23, 16.75], [-6.24, -2.736, 16.681], [-3.351, -0.247, 16.729], [-4.025, -2.387, 18.007], [-0.882, 0.436, 17.744], [-4.845, 1.815, 17.664], [-1.637, 4.497, 17.683], [-6.444, 3.583, 18.424], [-3.221, 6.397, 18.549], [-5.61, -0.528, 18.592], [-2.459, 2.185, 18.607], [-7.221, 1.286, 18.908], [-4.028, 4.085, 19.358], [-6.401, -2.853, 19.334], [-3.242, -0.134, 19.451], [-1.609, 4.578, 20.208], [-4.924, 1.781, 20.25], [-0.748, 0.328, 20.289], [-4.043, -2.437, 20.435], [-6.413, 3.593, 21.544], [-3.224, 6.337, 21.306], [-5.612, -0.549, 21.3], [-2.428, 2.23, 21.151], [-7.209, 1.274, 22.026], [-4.014, 4.018, 22.018], [-6.44, -2.868, 22.012], [-3.219, -0.085, 22.073], [-1.639, 4.479, 22.718], [-4.801, 1.706, 22.816], [-0.854, 0.289, 22.847], [-4.053, -2.372, 22.968], [-2.389, 2.213, 23.819], [-5.701, -0.542, 23.885], [-3.213, 6.256, 23.882], [-6.421, 3.564, 23.985]]}}], "notes_on_the_results": {"notes": ["in cell 1 one or more of the contact's atoms have at least four N neighbours, as in their nitride, which the mixed layer's thickness can miss; the barrier is that of this reacted interface", "in its cell the two crystals have mixed, so the interface isn't abrupt: the barrier there is that of the mixed layer found, and not of the contact's own crystal and face, and the interface energy includes the heat of that reaction, as far as this thin cell and short search let it go", "the search could add or remove atoms at the chemical potentials given, as if from a reservoir, and the interface energy includes what that gained; had the two crystals been their only source, with pure elements left over, the same cells would give 2.48 J/m², or less if those elements reacted in turn"]}, "run_times": ["structure search with the learned potential PET-MAD (193 atoms): 907 s on 16 vCPUs (AMD EPYC).", "r²SCAN relaxation in our DFT code (193 atoms): 393 s on 16 vCPUs (AMD EPYC).", "r²SCAN single point in our DFT code (193 atoms): 1,113 s on 60 vCPUs (AMD EPYC)."]}